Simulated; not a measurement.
{"formula": "Fe3Si4", "space_group": "C2/m", "property": "surface energy and work function", "of": {"face": "(1 0 0)", "terminations": ["Si, with Fe at 0.31 Å beneath it as cut", "Si, with Fe at 0.67 Å beneath it as cut"]}, "method": {"name": "r²SCAN on a slab", "program": "dft", "known_error": "In our r²SCAN tests on four faces of Fe and Ni, work functions were 0.25 to 1.0 eV too low, and Fe's mean surface energy matched measurement; other magnets' are untested."}, "notes": ["The slab was started in the crystal's magnetic order, and no other was tried at the face.", "The surface stress is rough: in our test on one face of a metal, it went from 0.8 to 1.9 N/m with the mesh and the thickness.", "The moments are sizes, for each element's outermost atoms, however deep those lie. Each is within a sphere whose radius is about 0.4 of its atom's shortest bond, so a change in that bond at the face changes the value by that alone.", "The cut breaks 23.2 Fe–Si (2.34 to 2.56 Å) and 5.8 Fe–Fe (2.45 Å) bonds per nm², for the two new faces together.", "The slab's two sides differ, so its energy and stress are their means, and any pair of numbers is in the order of the terminations.", "The slab is bare and stoichiometric. A learned potential (PET-OMat) chose its cut and starting positions, from which r²SCAN relaxed it, with its middle held. A reconstruction may have been missed, and no other thickness was tried.", "The remaining notes are on the crystal's structure and ground state.", "r²SCAN puts the magnetic metals Cr, Fe and Co too low in energy beside many of their compounds, so one that has been made can seem unstable, most of all where that element is among its competing phases.", "r²SCAN can give a metal moments that are too large, or that the real one lacks, and can choose the wrong order."], "structure": {"cell": {"a": 11.083, "b": 3.631, "c": 4.749, "beta": 105.84}, "sites": [["Fe", "2a", 0, 0, 0], ["Fe", "4i", 0.2102, 0, 0.3431], ["Si", "4i", 0.1808, 0, 0.8339], ["Si", "4i", 0.4367, 0, 0.6649]], "relaxed_in": "r²SCAN", "starting_structure": "a guess, made by putting other elements into a known structure and scaling its cell", "slab": {"atoms": 28, "thickness_A": 10.7, "surface_cell": {"a": 3.63, "b": 9.5, "gamma": 90.0}}}, "values": {"mean_surface_energy_J_per_m2": 1.7, "work_function_eV": [4.7, 4.65], "mean_tensile_surface_stress_averaged_over_directions_N_per_m": -0.2, "outer_atoms_move_out_from_slab_middle_A": [{"Si": -0.05}, {"Si": -0.35}], "moment_within_spheres_of_topmost_atoms_μB": [{"Fe": 2.55}, {"Fe": 1.89}], "their_moment_within_spheres_in_the_crystal_μB": [{"Fe": 2.01}, {"Fe": 1.91}]}, "ground_state": {"method": "r²SCAN", "program": "dft", "energy_above_hull_meV_per_atom": 200, "magnetic_order": "antiferromagnetic"}, "run_times": {"this_property": ["The learned potential PET-OMat, first guess at the structure, which DFT may not use (14 atoms): 11 s on 4 vCPUs (AMD EPYC).", "The learned potential PET-OMat, screening and relaxations of candidate slabs, 3 runs (at most 96 atoms): from 31 s (1 face) to 4.4 min (16 faces) on 16 vCPUs (Intel Xeon), summing to 6.0 min.", "r²SCAN relaxation in a fixed cell, 3 runs (spin-polarised, cell with vacuum): from 43 s (28 atoms, 40 k-points, 5 steps) to 2.2 min (28 atoms, 60 k-points, 7 steps) on 16 vCPUs (AMD EPYC), summing to 5.2 min.", "r²SCAN single point, 6 runs (spin-polarised): from 41 s (14 atoms, 1,080 k-points) to 2.6 min (28 atoms, 135 k-points, cell with vacuum) on 16 vCPUs (AMD EPYC), summing to 7.8 min.", "Together these used 5.1 vCPU-hours.", "These runs were for 3 cuts of its faces together."]}}